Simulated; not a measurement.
{"formula": "BaPdAgSn2", "space_group": "I-4m2", "property": "orbital make-up of the electronic states", "method": {"name": "r²SCAN, with Löwdin's projections of the states", "program": "our DFT code", "known_error": "In our tests on 61 crystals, our DFT code and VASP agreed within 0.05 eV on a centre and 1 point on a share nine times in ten, but another choice of orbitals often changes a share by 10 to 60% of itself, and typically moves a centre by 0.1 eV, or by 0.3 for an early metal's d and 0.7 for a metal's p."}, "notes": ["Our DFT code projects the states on free atoms' orbitals, made orthogonal by Löwdin's method, and our own script averages over energy, so counts and shares are approximate.", "A shell's centre is the mean energy of the middle 80% of its filled states, over all its element's atoms, and its marks are the means around their 10% and 90% points. Its count includes its share of the bonds, so a formally empty shell has one too.", "Energies are from the Fermi level, and states are counted down to −12 eV, or −17 for Ba 5p, Sn 5s and Sn 5p. A shell may have gaps between its marks, so its centre is a mean and needn't be a level. Weight in a distant band can pull a mark far out, and the centre too.", "Densities of states are of both spins, and are converged to about 5%, except beside narrow peaks and in dips. Those at the Fermi level are averaged over about 0.1 eV, so beside a steep edge they take in its tail.", "The rest of the states lies in shells that aren't named, such as most elements' outer s, or in no orbital, as between the atoms. Most metals' empty p shells aren't projected on, so their neighbours' counts and shares take in part of that weight.", "The empty d shell of Ba is projected on for the shares, and not for the counts.", "The d shell of Ba is wide enough to take in part of the neighbours' states, so its weight at the Fermi level can be too high.", "These states are calculated without spin–orbit coupling, which would split Ba 5p and Sn 5p."], "values": {"filled_shells": {"Ba 5p": {"electrons_per_atom": 6.0, "centre_eV": -13.56, "lower_mark_eV": -13.7, "upper_mark_eV": -13.2}, "Pd 4d": {"electrons_per_atom": 9.4, "centre_eV": -2.78, "lower_mark_eV": -3.6, "upper_mark_eV": -1.5}, "Ag 4d": {"electrons_per_atom": 9.8, "centre_eV": -5.15, "lower_mark_eV": -5.7, "upper_mark_eV": -4.2}, "Sn 5s": {"electrons_per_atom": 1.6, "centre_eV": -7.35, "lower_mark_eV": -8.8, "upper_mark_eV": -2.3}, "Sn 5p": {"electrons_per_atom": 3.1, "centre_eV": -2.37, "lower_mark_eV": -5.7, "upper_mark_eV": -0.3}}, "states_at_the_fermi_level_per_eV_per_atom": 0.48, "mean_states_per_eV_per_atom_in_ranges_from_the_fermi_level": {"−1.5 to 0 eV": 0.61, "−0.3 to 0 eV": 0.6, "0 to 0.3 eV": 0.42, "0 to 1.5 eV": 0.35}, "shares_at_the_fermi_level_percent": {"Sn 5p": 49, "Ba 5d": 24, "Pd 4d": 12, "Sn 5s": 4, "Ag 4d": 3, "the rest": 7}, "states_at_the_fermi_level_per_eV_per_atom_of_its_element": {"Ba 5d": 0.58, "Pd 4d": 0.3, "Ag 4d": 0.073, "Sn 5s": 0.053, "Sn 5p": 0.59}}, "structure": {"cell": {"a": 4.857, "c": 11.018}, "sites": [["Ba", "2a", 0, 0, 0], ["Pd", "2c", 0, 0.5, 0.25], ["Ag", "2d", 0, 0.5, 0.75], ["Sn", "4e", 0, 0, 0.3658]], "relaxed_in": "r²SCAN", "starting_structure": "a calculated one from the Alexandria database"}, "ground_state": {"method": "r²SCAN", "program": "our DFT code", "energy_above_hull_meV_per_atom": 39, "magnetic_order": "none"}, "notes_on_the_results": {"notes": ["Within 1.5 eV of the Fermi level the density of states, per eV and atom and averaged over about 0.1 eV, is highest (0.79) at −1.45 eV. It stays above half of that from −1.63 to +0.23 eV, which reaches beyond those 1.5 eV. Within 1.5 eV of the Fermi level it is lowest (0.19) at the upper end of that range."]}, "run_times": {"this_property": ["Our DFT code, r²SCAN single point with density of states, 2 runs (5 atoms, 8×8×8 k-mesh, 15×15×15 k-mesh for the density of states): 1.7 min each on 4 vCPUs (Intel Xeon).", "Of these, the runs added for the analysis of the shells (methods run: r²SCAN) used 6.7 vCPU-minutes.", "Of these, the runs added for the analysis of the Fermi level (methods run: r²SCAN) used 6.8 vCPU-minutes.", "A calculation may also rest on runs that weren't added for it."]}}